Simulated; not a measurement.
{"formula": "C3H7N11O2", "space_group": "Cc", "property": "spin–orbit splittings at the band edges", "method": {"name": "r²SCAN with spin–orbit coupling", "program": "dft", "known_error": "In our tests on 11 semiconductors with no atom heavier than tellurium, r²SCAN's split-off energies were typically 5% under the measured ones (in Carrier and Wei, arXiv:cond-mat/0403409), while its gaps are usually too narrow, and its spin splittings have had only one test against measurement (Sakano et al., arXiv:1205.3005)."}, "notes": ["The bands, and so the gap, were made self-consistent with spin–orbit coupling, with no atom moved.", "Coordinates of k are in the reciprocal axes of the conventional cell."], "caution": "The crystal's structure or ground state is in some doubt; see the notes after the results.", "values": {"r²SCAN_gap_without_the_coupling_eV": 1.48, "r²SCAN_gap_with_the_coupling_eV": 1.48, "valence_top_at": "zone-boundary point k = (0.5, 0.5, −0.5)", "conduction_bottom_at": "near k = (0.59, 0.01, −0.32)", "valence_spin_splitting_meV": 0, "valence_spin_splitting_coefficient_α_eV_Å": "under 0.05", "conduction_spin_splitting_meV": 0}, "structure": {"cell": {"a": 14.128, "b": 3.52, "c": 17.716, "beta": 108.57}, "sites": [["C", "4a", 0, 0.0058, 0], ["C", "4a", 0.1926, 0.0602, 0.533], ["C", "4a", 0.2285, 0.2157, 0.149], ["H", "4a", 0.03, 0.0146, 0.7469], ["H", "4a", 0.0672, 0.3582, 0.693], ["H", "4a", 0.1126, 0.5068, 0.825], ["H", "4a", 0.3619, 0.4219, 0.9204], ["H", "4a", 0.3661, 0.3338, 0.5086], ["H", "4a", 0.4445, 0.1669, 0.19], ["H", "4a", 0.4931, 0.0254, 0.8197], ["O", "4a", 0.253, 0.3308, 0.8246], ["O", "4a", 0.3663, 0.394, 0.2842], ["N", "4a", 0.0194, 0.2976, 0.7247], ["N", "4a", 0.042, 0.432, 0.289], ["N", "4a", 0.0405, 0.1823, 0.4467], ["N", "4a", 0.0518, 0.1555, 0.0702], ["N", "4a", 0.1356, 0.2102, 0.4637], ["N", "4a", 0.1512, 0.1111, 0.0841], ["N", "4a", 0.205, 0.4058, 0.2068], ["N", "4a", 0.2783, 0.4875, 0.273], ["N", "4a", 0.2914, 0.0656, 0.5644], ["N", "4a", 0.314, 0.1036, 0.136], ["N", "4a", 0.4017, 0.477, 0.4752]], "relaxed_in": "r²SCAN+rVV10", "starting_structure": "a measured one from the Crystallography Open Database"}, "ground_state": {"method": "r²SCAN+rVV10", "program": "dft", "energy_above_hull_meV_per_atom": 422, "magnetic_order": "none"}, "notes_on_the_results": {"notes": ["Without the coupling, neither edge is a threefold level that lies clear of the other bands, so no split-off energy is given.", "Spins at the valence edge: the band's two branches lie within 1 meV of each other. Near the zone-boundary point k = (0.5, 0.5, −0.5) they have no splitting that is linear in k, or one with a coefficient under 0.05 eV Å.", "Spins at the conduction edge: the band's two branches lie within 1 meV of each other. The edge lies 0.183 Å⁻¹ from the zone-boundary point k = (1, 0, −0.5), where time reversal makes them meet, and 1.3 meV lower than the band there. That is more than the splitting, so the edge has been moved by something else, and no linear coefficient describes it.", "The remaining notes are on the crystal's structure and ground state.", "Its volume ends 5% smaller than in the measured structure from which it began. The calculation leaves out thermal and zero-point expansion.", "In our tests on crystals of molecules, so narrow a gap in r²SCAN+rVV10 was typically 25 to 40% narrower than HSE06's, which may itself be too narrow."]}, "run_times": {"this_property": ["r²SCAN single point, 2 runs (46 atoms): 20 s (40 k-points) and 32 s (108 k-points) on 16 vCPUs (Intel Xeon).", "r²SCAN single point with band energies, 2 runs (46 atoms, 40 k-points): 25 s (bands at 60 k-points) and 32 s (bands at 38 k-points) on 16 vCPUs (Intel Xeon).", "r²SCAN+SOC single point with band energies (46 atoms, 40 k-points, with a search for the band edges over many further k-points): 2.0 min on 16 vCPUs (Intel Xeon).", "Together these used 62 vCPU-minutes."]}}